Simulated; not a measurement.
{"formula": "AgCoScF6", "space_group": "P-31c", "property": "Bader charges", "method": {"name": "r²SCAN+U (U = 2.3 eV on Co), with Bader's analysis of the density", "program": "our DFT code", "known_error": "In our tests on over 100 crystals, our DFT code's and VASP's mean charges of an element differed by 0.01 e in the median, and by about 0.3 e at most, in perchlorates, where our DFT code's match a calculation with all the electrons."}, "notes": ["A Bader charge is not an oxidation state: in a salt it's usually smaller, and in an alloy it also counts how the atoms share the space.", "Our own script averages the atoms' charges, and gives any maximum of the density on a bond between two like atoms of a non-metal or metalloid to those atoms.", "The remaining notes are on the crystal's structure and ground state.", "In our tests on five chlorides and bromides, the gap in r²SCAN with a U was up to 1.5 eV too narrow. We have tested no fluoride, whose gap may be several eV too narrow.", "r²SCAN+U can choose the wrong magnetic order, or give one to a crystal that really has none."], "caution": "The crystal's structure or ground state is in some doubt; see the notes after the results.", "structure": {"cell": {"a": 5.462, "c": 10.009}, "sites": [["Ag", "2b", 0, 0, 0], ["Co", "2c", "1/3", "2/3", 0.25], ["Sc", "2d", "2/3", "1/3", 0.25], ["F", "12i", 0.0033, 0.3685, 0.6434]], "relaxed_in": "r²SCAN+U (U = 2.3 eV on Co)", "starting_structure": "a calculated one from the Alexandria database"}, "values": {"mean_charges_e": {"Ag": 0.83, "Co": 1.54, "Sc": 2.24, "F": -0.77}, "mean_basin_volumes_Å3": {"Ag": 20.4, "Co": 9.4, "Sc": 8.2, "F": 15.2}}, "ground_state": {"method": "r²SCAN+U", "program": "our DFT code", "energy_above_hull_meV_per_atom": 54, "magnetic_order": "ferromagnetic", "kind_of_order_is_decided_in_this_method": false}, "notes_on_the_results": {"notes": ["The remaining notes are on the crystal's structure and ground state.", "The magnetic order is undecided, since the lowest states are too close to rank with confidence.", "The gap depends on the order: in r²SCAN+U and on the same k-points, another state, with opposed spins and no net moment, has a gap that is 0.09 eV wider."]}, "run_times": {"this_property": ["Our DFT code, r²SCAN+U single point with Bader charges (18 atoms, 196 k-points, spin-polarised): 14 s on 16 vCPUs (AMD EPYC)."]}}